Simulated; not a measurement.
{"formula": "PdAlF6", "space_group": "P-1", "property": "a calculation that gave no result", "of": {"calculation": "magnetocrystalline anisotropy", "settings": {"functional": "r2SCAN", "self-consistent": false}}, "method": {"name": "magnetocrystalline anisotropy, for the crystal as relaxed in r²SCAN", "program": "dft"}, "notes": ["The remaining notes are on the crystal's structure and ground state.", "r²SCAN can choose the wrong magnetic order, or give one to a crystal that really has none."], "caution": "The crystal's structure or ground state is in some doubt; see the notes after the results.", "structure": {"cell": {"a": 4.837, "b": 4.889, "c": 5.19, "alpha": 62.76, "beta": 89.71, "gamma": 61.13}, "sites": [["Pd", "1a", 0, 0, 0], ["Al", "1f", 0.5, 0, 0.5], ["F", "2i", 0.1251, 0.1398, 0.2571], ["F", "2i", 0.2571, 0.1453, 0.7368], ["F", "2i", 0.4195, 0.4438, 0.2759]], "relaxed_in": "r²SCAN", "starting_structure": "a calculated one from the Alexandria database"}, "ground_state": {"method": "r²SCAN", "program": "dft", "energy_above_hull_meV_per_atom": 74, "magnetic_order": "antiferromagnetic", "kind_of_order_is_decided_in_this_method": false}, "notes_on_the_results": {"notes": ["The anisotropy is not settled, since second variation couldn't be solved, and self-consistent runs alone aren't made for an order of so low a symmetry. The finest k-mesh has 60 points, with a smearing of 0.05 eV.", "The remaining notes are on the crystal's structure and ground state.", "The magnetic order is undecided, since the lowest states are too close to rank with confidence.", "The gap depends on the order: in r²SCAN and on the same k-points, another state, with a net moment of 1.0 μB per formula unit, has a gap that is 0.14 eV narrower.", "Without a U, the gap in r²SCAN of a compound with moments on an open d shell can be several times too narrow."]}, "run_times": {"this_calculation": ["r²SCAN single point with force-theorem magnetic anisotropy, stopped by an error (16 atoms, 60 k-points, spin-polarised): 13 s on 16 vCPUs (AMD EPYC).", "r²SCAN single point (16 atoms, 60 k-points, spin-polarised): 9 s on 16 vCPUs (AMD EPYC).", "pymatgen, Ewald sums of magnetic dipoles: 1 s on 4 vCPUs (AMD EPYC).", "Together these used 5.9 vCPU-minutes."]}}